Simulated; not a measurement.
{"formula": "Cr2Ti4O11", "space_group": "P-1", "property": "magnetic ground state among collinear orders", "method": {"name": "r²SCAN+U (U = 1 eV on Cr and 1.4 eV on Ti)", "program": "dft", "known_error": "On oxides and halides with a U in our tests, it told rightly whether a magnet has a net moment or is an antiferromagnet in 158 of 184, missed measured ordered moments by 0.3 μB on average, and gave an order to 10 of 11 that really have none. Its competing phases and elements may have used any of our builds. Put on one zero, their energies agreed within 0.13 meV per atom in nine of ten, but about one magnetic run in fifty ended in another state."}, "notes": ["The moments are spins alone, and a site's is that within a sphere whose radius is about 0.4 of its atom's shortest bond.", "A label such as Cr1 counts that element's sites, in the structure's order.", "In our tests on oxides, the gap in r²SCAN with a U missed measured ones by 0.5 eV on average, and was about as often too wide as too narrow."], "caution": "Some of these results are doubtful; see the notes after them.", "structure": {"cell": {"a": 5.466, "b": 7.159, "c": 9.603, "alpha": 89.98, "beta": 99.09, "gamma": 108.68}, "sites": [["Cr", "2i", 0.1639, 0.1921, 0.4437], ["Cr", "2i", 0.1759, 0.6911, 0.4462], ["Ti", "2i", 0.2249, 0.6432, 0.0909], ["Ti", "2i", 0.227, 0.1405, 0.0919], ["Ti", "2i", 0.313, 0.0638, 0.7415], ["Ti", "2i", 0.3178, 0.5673, 0.7296], ["O", "2i", 0.0102, 0.4055, 0.3883], ["O", "2i", 0.0523, 0.0726, 0.2529], ["O", "2i", 0.0983, 0.8613, 0.0262], ["O", "2i", 0.1233, 0.5177, 0.895], ["O", "2i", 0.1835, 0.2964, 0.6465], ["O", "2i", 0.2176, 0.9582, 0.5371], ["O", "2i", 0.3382, 0.7597, 0.2795], ["O", "2i", 0.3624, 0.4192, 0.1522], ["O", "2i", 0.4091, 0.1993, 0.9222], ["O", "2i", 0.4379, 0.8563, 0.7999], ["O", "2i", 0.4756, 0.6665, 0.571]], "relaxed_in": "r²SCAN+U (U = 1 eV on Cr and 1.4 eV on Ti)", "starting_structure": "a calculated one from the Open Quantum Materials Database"}, "values": {"magnetic_order": "antiferromagnetic", "kind_of_order_is_decided_in_this_method": true, "net_moment_μB_per_formula_unit": 0.0, "site_moments_μB": {"Cr1": [2.37, -2.37], "Cr2": [2.36, -2.36]}, "list_of_orders": [{"order": "the ground state's order (spins opposed in all of the Cr1–Cr2 pairs at 2.68 Å, all of the Cr1–Cr1 pairs at 3.07 Å, all of the Cr2–Cr2 pairs at 3.08 Å and all of the Cr1–Cr2 pairs at 8.54 Å)", "energy_meV_per_magnetic_atom": -21}, {"order": "spins opposed in all of the Cr1–Cr2 pairs at 2.68 Å, all of the Cr1–Cr1 pairs at 3.07 Å, all of the Cr2–Cr2 pairs at 3.08 Å and none of the Cr1–Cr2 pairs at 8.54 Å", "energy_meV_per_magnetic_atom": -21}, {"order": "spins opposed in all of the Cr1–Cr2 pairs at 2.68 Å, none of the Cr1–Cr1 pairs at 3.07 Å, all of the Cr2–Cr2 pairs at 3.08 Å and all of the Cr1–Cr2 pairs at 8.54 Å", "energy_meV_per_magnetic_atom": -19.7}, {"order": "parallel spins", "energy_meV_per_magnetic_atom": 0}]}, "ground_state": {"method": "r²SCAN+U", "program": "dft", "energy_above_hull_meV_per_atom": 30}, "notes_on_the_results": {"notes": ["By their coarse meshes of k-points, the list's energies can be several meV off.", "Spins are opposed in all of the Cr1–Cr2 pairs at 2.62 Å and in all of the Cr1–Cr1 pairs at 3.07 Å. The spins form (100) layers 1.7 to 3.4 Å apart, two up and two down.", "This is the lowest state found from 35 collinear starts. The list's distances and energies, per Cr, are from rougher runs with fewer k-points, on the structure relaxed from parallel spins. With the two compared states relaxed and with the full k-points, this state lies 28 meV per Cr below parallel spins. The list leaves out further states, from −19.7 up."]}}